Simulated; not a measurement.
{"formula": "SrCu7F12", "space_group": "Im-3", "property": "band gap", "method": {"name": "HSE06, without phonons or spin–orbit coupling", "program": "dft", "known_error": "In our tests on 44 magnetic insulators of 3d metals, HSE06 missed the measured gap, mostly an edge of absorption, by 0.7 eV on average, and was usually too wide."}, "notes": ["The least direct gap is taken within one spin.", "The remaining notes are on the crystal's structure and ground state.", "Without a U, r²SCAN can turn an insulating oxide or halide with moments into a metal.", "r²SCAN can give a metal moments that are too large, or that the real one lacks, and can choose the wrong order."], "caution": "Some of these results are doubtful; see the notes after them.", "structure": {"cell": {"a": 7.8}, "sites": [["Sr", "2a", 0, 0, 0], ["Cu", "6b", 0, 0.5, 0.5], ["Cu", "8c", 0.25, 0.25, 0.25], ["F", "24g", 0, 0.169, 0.3022]], "relaxed_in": "r²SCAN", "starting_structure": "a calculated one from the Alexandria database"}, "values": {"band_gap_eV": 0.18, "gap_type": "indirect", "valence_top_at": "Γ", "conduction_bottom_at": "H", "least_direct_gap_eV": 0.22, "least_direct_gap_at": "N", "sizes_of_the_largest_moments_within_atomic_spheres_μB": {"Cu": 0.6}}, "ground_state": {"method": "r²SCAN", "program": "dft", "energy_above_hull_meV_per_atom": 124, "band_gap_eV": 0.0, "magnetic_order": "ferromagnetic"}, "notes_on_the_results": {"notes": ["Both edges belong to the minority spin.", "HSE06's state is the lower of two that were found with the d or f orbitals filled differently, by 24 meV per atom.", "The remaining notes are on the crystal's structure and ground state.", "The Cu ions lie on a symmetry axis and, by a rough count from the net moment, may have their d level partly filled. Uniform strains that split it led to no clearly lower state, but no run started from a Jahn–Teller distortion that alternates from ion to ion. So r²SCAN could have missed a gap that needs such a distortion, or an order of the orbitals or charges.", "The ground state's Fermi level lies about 0.3 eV below a gap of about 0.6 eV, with 3 holes between them for every 20 atoms."]}, "run_times": {"this_property": ["HSE06 single point with band energies (20 atoms, 4×4×4 k-mesh, bands at 3 k-points, spin-polarised): 9.4 min on 16 vCPUs (Intel Xeon).", "PBEsol+U single point, 2 runs (20 atoms, 3×3×3 k-mesh, spin-polarised): 16 to 30 s each on 4 vCPUs (Intel Xeon).", "PBEsol+U search for the lowest filling of the orbitals (20 atoms, 3×3×3 k-mesh, spin-polarised, light settings): 5.7 min on 4 vCPUs (Intel Xeon).", "PBEsol+U single point, 4 runs (20 atoms, 3×3×3 k-mesh, spin-polarised): 13 to 23 s each on 4 vCPUs (Intel Xeon), summing to 68 s.", "HSE06 single point with band energies, 2 runs (20 atoms, 4×4×4 k-mesh, spin-polarised): 2.4 min (bands at 9 k-points) and 6.2 min (bands at 3 k-points) on 16 vCPUs (Intel Xeon).", "Together these used 5.3 vCPU-hours."]}}